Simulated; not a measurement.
{"formula": "Ca2CuPo4O10Cl2", "space_group": "P-1", "property": "relaxed structure and formation energy", "method": {"name": "r²SCAN+U (U = 3 eV on Cu)", "program": "our DFT code", "known_error": "On oxides, oxysalts and halides of mono- and divalent Cu in our tests, each left out of the fit of its elements' energies, it missed measured formation enthalpies by 0.02 eV per atom on average."}, "notes": ["A learned potential took the relaxation's first steps, and DFT finished it. No distortion of lower symmetry was looked for, except any that an order of spins or orbitals brings, so the crystal may be unstable against one.", "The values with spin–orbit coupling rest on a further run, with no atom moved and the spins started along c. All the others leave it out. In our tests on six compounds, our DFT code and VASP differed by 0.01 eV per atom on average in the coupling's effect on the formation energy.", "The hull is built from a list of measured and predicted phases of these elements, in the same method. Most of those were relaxed by a learned potential and then loosely by DFT, which in a few left the potential's cell as it was.", "The energies of the metals with a U, and of O₂, F₂ and Cl₂, each have a shift that is fitted to measured formation enthalpies.", "The density takes Po's mass number as 209.", "A label such as Po1 counts that element's sites, in the structure's order.", "Our list of phases has no other structure of this formula, so none was compared.", "Nearly all the compounds of Po from which the hull is built are copies of like elements' compounds, so a missing competing phase is likelier than usual.", "Polonium has no stable isotope, so this crystal is radioactive.", "Its gap is called direct or indirect in the zone of the magnetic cell, which is twice as large as the crystal's primitive cell and folds its bands.", "In our tests on ten oxides and oxychlorides of divalent Cu, the gap in r²SCAN with a U missed measured ones by 0.4 eV on average, and was from 1.0 too narrow to 0.4 too wide.", "r²SCAN+U can choose the wrong magnetic order, or give one to a crystal that really has none."], "caution": "Some of these results are doubtful; see the notes after them.", "structure": {"cell": {"a": 5.449, "b": 7.457, "c": 8.908, "alpha": 70.82, "beta": 77.97, "gamma": 78.63}, "sites": [["Ca", "2i", 0.1865, 0.0931, 0.595], ["Cu", "1a", 0, 0, 0], ["Po", "2i", 0.3712, 0.5894, 0.6516], ["Po", "2i", 0.3912, 0.1793, 0.1002], ["Cl", "2i", 0.1512, 0.5882, 0.1275], ["O", "2i", 0.0868, 0.0461, 0.1815], ["O", "2i", 0.1567, 0.806, 0.5311], ["O", "2i", 0.3236, 0.3933, 0.5279], ["O", "2i", 0.3413, 0.0589, 0.8814], ["O", "2i", 0.4634, 0.1672, 0.3229]], "relaxed_in": "r²SCAN+U (U = 3 eV on Cu)", "before_relaxation": {"source": "a guess, made by putting other elements into another crystal's structure, with its cell estimated from like compounds, by learned potentials and a fit to DFT's volumes", "space_group": "P-1", "cell": {"a": 5.462, "b": 7.448, "c": 8.904, "alpha": 71.26, "beta": 78.17, "gamma": 78.23}, "sites": [["Ca", "2i", 0.1851, 0.0947, 0.597], ["Cu", "1a", 0, 0, 0], ["Po", "2i", 0.3696, 0.5898, 0.6542], ["Po", "2i", 0.3884, 0.1873, 0.0956], ["Cl", "2i", 0.1491, 0.5816, 0.1361], ["O", "2i", 0.0789, 0.0545, 0.1751], ["O", "2i", 0.155, 0.8103, 0.5317], ["O", "2i", 0.3251, 0.3936, 0.5275], ["O", "2i", 0.3304, 0.053, 0.8887], ["O", "2i", 0.4634, 0.1639, 0.3225]]}}, "values": {"formation_energy_eV_per_atom": -1.647, "energy_above_hull_meV_per_atom": 0, "band_gap_eV": 2.43, "gap_is_direct": false, "least_direct_gap_eV": 2.48, "density_g_per_cm3": 6.07, "volume_Å3_per_atom": 17.43, "magnetic_order": "antiferromagnetic", "kind_of_order_is_decided_in_this_method": true, "net_moment_μB_per_formula_unit": 0.0, "formation_energy_with_spin_orbit_eV_per_atom": -1.528, "band_gap_with_spin_orbit_eV": 2.38, "dimensions_of_bonding": 3, "is_polar": false, "nearest_neighbours_Å": {"Cu–O": 1.92, "Po–O": 1.94, "Ca–O": 2.26, "Cu–Cl": 2.92}, "neighbours": {"Ca": "7 O at 2.26 to 2.77 Å", "Cu": "4 O (2 at 1.92 and 2 at 1.99 Å) and 2 Cl at 2.92 Å [CuO₄Cl₂ octahedron, uneven bonds, angles 84 to 96°]", "Po1": "4 O at 1.94 to 2.27 Å [PoO₄, all to one side, with angles of 76 to 155°]", "Po2": "4 O (3 at 1.98 to 2.07 and 1 at 2.48 Å), 1 Cu at 3.13 Å and 2 Cl at 3.14 and 3.26 Å [1 more Cl at 3.74 Å]", "Cl": "1 Cu at 2.92 Å and 4 Po at 3.14 to 3.39 Å", "O1": "1 Cu at 1.92 Å, 1 Po at 1.98 Å (Cu–O–Po 107°) and 1 Ca at 2.30 Å", "O2": "1 Po at 1.94 Å and 2 Ca at 2.26 and 2.43 Å", "O3": "2 Po at 2.04 and 2.18 Å and 1 Ca at 2.35 Å", "O4": "1 Cu at 1.99 Å, 2 Po at 2.05 and 2.48 Å and 1 Ca at 2.77 Å", "O5": "2 Po at 2.07 and 2.27 Å and 2 Ca at 2.48 and 2.53 Å"}, "shortest_distances_of_other_pairs_Å": {"Po–Po": 3.33, "Ca–Cu": 3.41, "Ca–Po": 3.58, "Ca–Ca": 3.61}, "lowest_mixture_of_other_formulas": [{"formula": "PoO2", "space_group": "Pbca", "share_of_atoms": 0.434, "formation_energy_eV_per_atom": -1.189, "structure_is_by_analogy": true}, {"formula": "Ca4Po5O14", "space_group": "Pbca", "share_of_atoms": 0.303, "formation_energy_eV_per_atom": -1.976, "structure_is_by_analogy": true}, {"formula": "CaCl2", "space_group": "Pbcn", "share_of_atoms": 0.158, "formation_energy_eV_per_atom": -2.724, "structure_is_from": "the Materials Project"}, {"formula": "CuO", "space_group": "Cccm", "share_of_atoms": 0.105, "formation_energy_eV_per_atom": -0.803, "structure_is_from": "the Materials Project"}], "energy_above_that_mixture_meV_per_atom": -18}, "notes_on_the_results": {"notes": ["Through its 7 O, Ca shares edges with 2 Ca, 1 Cu and 3 Po, and corners with 5 Po. Through its 2 Cl and 4 O, Cu shares edges with 2 Ca and 4 Po, and corners with 2 Po. Through its 4 O, Po1 shares edges with 2 Ca and 1 Po, and corners with 2 Ca and 1 Po (Po–O–Po 120°). Through its 2 Cl and 4 O, Po2 shares edges with 1 Ca, 2 Cu and 2 Po, and corners with 3 Ca, 1 Cu and 1 Po (Po–O–Po 120°).", "The formation energy is relative to fcc Ca, Cu's fitted energy, simple cubic Po, Cl₂'s fitted energy and O₂'s fitted energy.", "The PoO₂ in the mixture lies 73 meV per atom below a measured form, which is in space group Fm-3m (COD 1534201).", "The relaxed crystal is itself among the listed phases, one built by analogy with a form of Ca₂CuTe₄Cl₂O₁₀.", "Occupations of the d shells' natural orbitals, out of 1 for each spin, with U = 3 eV on Cu: Cu, majority 1.00 × 3, 0.99, 0.98 and minority 1.00 × 3, 0.98, 0.35.", "The electrons with a U may settle in several states, and this is the lowest that a search found in this cell."]}, "run_times": {"relaxation_and_ground_state": ["The learned potential PET-MAD, first guess at the structure, which DFT may not use (19 atoms): 10 s on 4 vCPUs (AMD EPYC).", "Our DFT code, r²SCAN+U single point, 17 runs (spin-polarised): from 12 s (19 atoms, 24 k-points, light settings) to 45 s (38 atoms, 12 k-points, light settings) on 16 vCPUs (Intel Xeon), summing to 7.5 min.", "Our DFT code, r²SCAN+U single point (19 atoms, 24 k-points, light settings): 34 s on 4 vCPUs (Intel Xeon).", "Our DFT code, r²SCAN+U search for the lowest filling of the orbitals (19 atoms, 8 k-points, spin-polarised, light settings): 39 s on 4 vCPUs (Intel Xeon).", "Our DFT code, r²SCAN+U search for the lowest filling of the orbitals (38 atoms, 6 k-points, spin-polarised, light settings): 40 s on 16 vCPUs (Intel Xeon).", "Our DFT code, r²SCAN+U relaxation, 3 runs (spin-polarised): from 3.1 min (19 atoms, 120 k-points, 2 steps) to 7.3 min (19 atoms, 30 k-points, 20 steps) on 16 vCPUs (Intel Xeon), summing to 15 min.", "Our DFT code, r²SCAN+U single point with band energies, 4 runs (38 atoms, spin-polarised): from 58 s (12 k-points, bands at 13 k-points) to 5.7 min (60 k-points, bands at 59 k-points) on 16 vCPUs, summing to 13 min.", "Our DFT code, r²SCAN+U+SOC single point with band energies (38 atoms, 12 k-points, bands at 13 k-points): 15 min on 16 vCPUs (Intel Xeon).", "Together these used 14 vCPU-hours."]}}